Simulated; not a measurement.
{"formula": "CaInPuBr6", "space_group": "P-31c", "property": "effective masses", "method": {"name": "r²SCAN+rVV10 without spin–orbit coupling or phonons, as the bare bands' conductivity masses, averaged over each edge's carriers at 300 K", "program": "The DFT code and BoltzTraP2 26.3.1"}, "notes": ["A carrier's mass is the harmonic mean over directions.", "The distance to the next band is the least at one k-point, among the states within 0.1 eV of the edge.", "The masses are averaged over magnetic domains.", "A density-of-states mass is that of one band with both spins which would hold as many carriers.", "The moments are held in their order, which a real crystal may have lost at 300 K. Another order, even of nearly the same energy, can halve or double a heavy mass.", "Values are capped at 50 mₑ. A heavier mass is only rough, and the interpolation's noise can make it far too light.", "In reality an actinide's 5f bands are much changed by spin–orbit coupling and by correlation, which are left out, so the figures for any edge that is made of them are only a rough guide.", "The remaining notes are on the crystal's structure and ground state.", "A partly filled 5f shell has several states in r²SCAN, and a calculation can end in one that is up to 0.1 eV per atom above the lowest, with another gap and another ranking of the magnetic orders.", "r²SCAN puts the filled 5f levels of plutonium too high and the empty ones too low, so the real gap may be much wider than r²SCAN's, as it was by 1.5 to 2 eV in our tests of three dioxides.", "With spin–orbit coupling a gap in r²SCAN+rVV10 is usually too narrow, so it needn't be nearer the real one than the gap without.", "r²SCAN+rVV10 can choose the wrong magnetic order, or give one to a crystal that really has none."], "caution": "Some of these results are doubtful; see the notes after them.", "structure": {"cell": {"a": 7.464, "c": 13.49}, "sites": [["Ca", "2c", "1/3", "2/3", 0.25], ["In", "2b", 0, 0, 0], ["Pu", "2d", "2/3", "1/3", 0.25], ["Br", "12i", 0.0006, 0.367, 0.629]], "relaxed_in": "r²SCAN+rVV10", "starting_structure": "a calculated one from the Alexandria database"}, "values": {"electron_mass_mₑ": 50, "electron_masses_by_direction_mₑ": {"in the ab plane": 44, "along c": "over 50"}, "electron_density_of_states_mass_mₑ": 13, "effective_density_of_conduction_states_at_300_K_per_cm3": 1.1e+21, "conduction_bottom_at": "M", "distance_to_the_next_conduction_band_of_its_spin_eV": 0.0, "distance_to_the_conduction_bottom_of_the_other_spin_eV": 1.66, "hole_mass_mₑ": "over 50", "hole_masses_by_direction_mₑ": {"in the ab plane": "over 50", "along c": "over 50"}, "hole_density_of_states_mass_mₑ": 15, "effective_density_of_valence_states_at_300_K_per_cm3": 1.5e+21, "valence_top_at": "Γ", "distance_to_the_next_valence_band_of_its_spin_eV": 0.0, "distance_to_the_valence_top_of_the_other_spin_eV": 0.29}, "ground_state": {"method": "r²SCAN+rVV10", "program": "dft", "energy_above_hull_meV_per_atom": 37, "magnetic_order": "ferromagnetic", "kind_of_order_is_decided_in_this_method": false}, "notes_on_the_results": {"notes": ["Electrons, whose edge lies at M: 44.1 mₑ in the ab plane and 67 along c, with a harmonic mean of 49.8. Their density-of-states mass, that of one band with both spins which would hold as many carriers as all their valleys do, is 12.6 mₑ. At the edge's own wavevector, the next band of its spin lies 0.04 eV higher. Among the states within 0.1 eV of the edge, that vertical distance falls to zero. The other spin's edge lies about 1.66 eV higher.", "Holes, whose edge lies at Γ: 610 mₑ in the ab plane and 490 along c, with a harmonic mean of 560. Their density-of-states mass, that of one band with both spins which would hold as many carriers as all their valleys do, is 15.3 mₑ. At the edge's own wavevector, the next band of its spin lies 0.02 eV lower. Among the states within 0.1 eV of the edge, that vertical distance falls to zero. The other spin's edge lies about 0.29 eV lower.", "The gap of these bands, 1.06 eV, is well under HSE06's, 2.63, so their edges may be other states than the real ones, or have other shapes.", "The interpolation failed our checks on a uniform k-mesh of 96 points, so these masses are from one of 256, with any finer points near the band edges.", "A check of the slopes at some points suggests that the interpolation makes the electrons about 8% too heavy.", "The remaining notes are on the crystal's structure and ground state.", "The ground state's moments on plutonium are the spins alone, without the orbital moments that spin–orbit coupling brings. The real moments on plutonium, and their order, may be quite different, or they may vanish.", "The magnetic order is undecided, since the lowest states are too close to rank with confidence.", "A distortion to a lower symmetry strains the crystal by up to 0.4% and shifts atoms by up to 0.02 Å, which is averaged out in the structure that is given."], "on_the_method": {"known_error": "We have no test on magnets or on bands as narrow as its electrons' and holes', whose masses depend strongly on the functional, and whose real carriers often hop as small polarons."}}, "run_times": {"this_property": ["r²SCAN+rVV10 single point with band energies, 9 runs (18 atoms, 60 k-points, spin-polarised): from 2.3 min (bands at 32 k-points) to 7.9 min (bands at 320 k-points) on 16 vCPUs (Intel Xeon), summing to 42 min.", "BoltzTraP2, band interpolation and Boltzmann transport, 2 runs (18 atoms, 12 bands): 3 s (69 irreducible k-points) and 6 s (324 irreducible k-points) on 4 vCPUs.", "Together these used 11 vCPU-hours."]}}